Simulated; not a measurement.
{"formula": "C6H8N2O4", "space_group": "P2_1/c", "property": "orbital make-up of the electronic states", "method": {"name": "r²SCAN+rVV10, with Löwdin's projections of the states", "program": "our DFT code", "known_error": "In our tests on 61 crystals, our DFT code and VASP agreed within 0.05 eV on a centre and 1 point on a share nine times in ten, but another choice of orbitals often changes a share by 10 to 60% of itself, and typically moves a centre by 0.1 eV, or by 0.3 for an early metal's d and 0.7 for a metal's p."}, "notes": ["Our DFT code projects the states on free atoms' orbitals, made orthogonal by Löwdin's method, and our own script averages over energy, so counts and shares are approximate.", "A shell's centre is the mean energy of the middle 80% of its filled states, over all its element's atoms, and its marks are the means around their 10% and 90% points. Its count includes its share of the bonds, so a formally empty shell has one too.", "Energies are from the valence-band top, and states are counted down to −12 eV. A shell may have gaps between its marks, so its centre is a mean and needn't be a level. Weight in a distant band can pull a mark far out, and the centre too.", "The shares of the highest filled and the lowest empty state are means over any states that are degenerate with them. Those within 0.3 eV can differ, since a flatter band nearby can outweigh that state.", "The rest of the states lies in shells that aren't named, such as most elements' outer s, or in no orbital, as between the atoms.", "The remaining notes are on the crystal's structure and ground state.", "In a crystal of molecules, the gap in r²SCAN+rVV10 was typically 35 to 45% narrower than by G₀W₀ in our tests."], "caution": "Some of these results are doubtful; see the notes after them.", "values": {"filled_shells": {"C 2p": {"electrons_per_atom": 2.5, "centre_eV": -5.16, "lower_mark_eV": -9.6, "upper_mark_eV": -0.9}, "H 1s": {"electrons_per_atom": 0.7, "centre_eV": -5.94, "lower_mark_eV": -10.3, "upper_mark_eV": -1.5}, "O 2p": {"electrons_per_atom": 4.7, "centre_eV": -3.19, "lower_mark_eV": -7.8, "upper_mark_eV": -0.2}, "N 2p": {"electrons_per_atom": 3.6, "centre_eV": -4.04, "lower_mark_eV": -9.7, "upper_mark_eV": -0.6}}, "shares_within_0.3_eV_of_the_valence_band_top_percent": {"O 2p": 64, "N 2p": 13, "C 2p": 9, "H 1s": 9, "the rest": 5}, "shares_within_0.3_eV_of_the_conduction_band_bottom_percent": {"N 2p": 56, "C 2p": 40, "O 2p": 1, "the rest": 4}, "shares_of_the_highest_filled_state_percent": {"O 2p": 70, "N 2p": 9, "H 1s": 9, "C 2p": 7, "the rest": 5}, "shares_of_the_lowest_empty_state_percent": {"N 2p": 56, "C 2p": 39, "O 2p": 1, "the rest": 5}}, "structure": {"cell": {"a": 3.493, "b": 7.218, "c": 14.901, "beta": 82.17}, "sites": [["C", "4e", 0.0062, 0.0495, 0.4134], ["C", "4e", 0.1179, 0.1252, 0.5565], ["C", "4e", 0.325, -0.0012, 0.813], ["H", "4e", 0.0111, 0.091, 0.3435], ["H", "4e", 0.216, 0.2739, 0.102], ["H", "4e", 0.2763, 0.1274, 0.9276], ["H", "4e", 0.4254, 0.6331, 0.281], ["O", "4e", 0.1819, 0.1214, 0.7722], ["O", "4e", 0.3766, 0.0041, 0.8986], ["N", "4e", 0.1239, 0.1738, 0.47]], "relaxed_in": "r²SCAN+rVV10", "starting_structure": "a measured one from the Crystallography Open Database"}, "ground_state": {"method": "r²SCAN+rVV10", "program": "our DFT code", "energy_above_hull_meV_per_atom": 242, "magnetic_order": "none"}, "notes_on_the_results": {"notes": ["What a shell has below the lowest energy that is counted, as in the 2s bands of N, O and F, is left out, so its count can be short. That limit may run through a band here, so the marks and centres of H 1s may depend on it.", "The remaining notes are on the crystal's structure and ground state.", "The crystal's relaxation moved far from the starting structure.", "Its volume ends 11% smaller and its cell's c ends 8% shorter than in the measured structure from which it began. The calculation leaves out thermal and zero-point expansion.", "Learned potentials relaxed some other structures of this formula and put them higher, and DFT didn't calculate them, so one may still be lower."]}, "run_times": {"this_property": ["Our DFT code, r²SCAN+rVV10 single point with density of states (40 atoms, 84 k-points, 512-point k-mesh for the density of states): 53 s on 16 vCPUs (AMD EPYC)."]}}